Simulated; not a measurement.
{"fragment": "Ru(cyclo[C(CHCH3)CHCHCHCH])(EtCp)", "formula": "RuC14H17", "abbreviations": {"EtCp": "ethylcyclopentadienyl, C7H9"}, "face": "RuAl(100)", "about": "Part of a network of reactions for the thermal atomic layer deposition of RuAl on itself. The slab was cut from the crystal at rev-vdW-DF2's lattice (a = 2.993 Å), and is 8.8 Å thick, with its lowest 57% of atoms held and Al outermost. In rev-vdW-DF2 it had the lowest surface energy of 8 endings of 5 low-index faces that aren't polar, each in its smallest cell, at chemical potentials midway between those of the film's equilibria with its two neighbouring solids. In rev-vdW-DF2's tests of this slab with Cl, CO and an adatom, a finer k-mesh than the energies' moved an energy of adsorption by up to 0.02 eV (0.9%), a wider cell (where the site was the same) by 0.02 eV (0.9%), and more held layers by 0.02 eV (1.2%), where the percentages are of those energies' mean size.", "method": "Plane-wave PAW DFT. rev-vdW-DF2 made the structures and vibrations, from starts that learned potentials proposed, and r²SCAN+rVV10, optB88-vdW and RPBE are single points on those structures. optB88-vdW is close kin to rev-vdW-DF2, so their agreement shows little, and RPBE has no dispersion, so it binds large fragments too weakly. A star marks what is adsorbed. Each fragment is alone in its cell on a clean face, where a film that grows is crowded and rough. Energies are electronic, with no zero-point energy unless they say so. The slab is Al72Ru54, with its lowest 72 atoms held, in a cell of 1.61 nm² by 30 Å, with a dipole correction. Its k-mesh is 2×2 shifted for structures and 3×3 for energies, which are extrapolated from a Gaussian smearing of 0.2 eV. Each energy had a search for lower electronic states. rev-vdW-DF2's also tested for a magnet, and the other methods have spin only where it found one. Free molecules and solids were relaxed in rev-vdW-DF2 too, in cells and meshes of their own, and each method has one cutoff for them and the slab. Atoms count as bonded within 1.22 times the sum of their covalent radii plus 0.1 Å, and hollows of different stacking aren't told apart. Wavenumbers are with the slab held still, so by the reduced mass the stretch of a bond to one of its atoms is too low, by up to about half where that atom is much the lighter.", "search": "The learned potential PET-MAD relaxed 112 starts, which were made by docking it at random sites. It then tried 96 changes to the lowest. Another learned potential relaxed 144 more starts. DFT relaxed 4 of the proposed structures.", "known_errors": ["Against 9 binding energies of H, O and small molecules on Ru, Rh and Ir, derived from measurements, the mean absolute error was 0.33 eV (29% of the mean size) in rev-vdW-DF2, 0.49 (43%) in r²SCAN+rVV10, 0.33 (29%) in optB88-vdW and 0.29 (25%) in RPBE. In rev-vdW-DF2, all of them were too strong. RPBE's error is mostly that of NH₃ and two alkanes, which it binds too weakly or not at all. In rev-vdW-DF2, 7 differences between them of over 0.2 eV (0.61 on average) were 25% off, and 100% had the right sign. So rev-vdW-DF2 missed our pass mark (0.2 eV and 25%, with differences under 50% off and 85% right in sign). Trends between faces are barely tested. No measured case had a halogen, a precursor or a large ligand, or was on Mo or a compound.", "In all 26 whole reactions that were checked against tabulated enthalpies (of metal halides, carbonyls and RuO₄), all four methods put the way from the gaseous precursor to the film too far uphill, by a mean 1.6 to 1.9 eV a molecule (47% to 57% of the mean size). Their spread doesn't show this error, and how it's shared among the steps is unknown.", "A random 75 early fragments were searched again, about three times as hard and from another seed. In rev-vdW-DF2 that found a state over 0.1 eV lower (3% of a mean formation energy) in 6 of them, by at most 0.8 eV. The larger ones among them had had about 50 to 65 starts on PET-MAD, where later ones have 112."], "first_starts_that_became_something_else_on_PET-MAD": {"Ru(cyclo[C(CH2CH3)CHCCHCH])(cyclo[C(CHCH3)CHCHCHCH])* + H*": 2, "RuH(cyclo[C(CH2CH3)CHCCHCH])(cyclo[C(CHCH3)CHCHCHCH])*": 1}, "formation_energy_eV": {"reaction": "Ru(solid) + 14 CH4(g) → Ru(cyclo[C(CHCH3)CHCHCHCH])(EtCp)* + 19.5 H2(g)", "rev-vdW-DF2": 12.61, "r²SCAN+rVV10": 14.55, "optB88-vdW": 12.43, "RPBE": 16.37, "range": "3.94 eV, 28% of their mean size (2.12 eV without RPBE)", "signs": "agree"}, "in_rev-vdW-DF2": {"bonded": "Ru to 4 Al and 1 Ru; C to 1 Al (×3)", "bonds_to_the_slab_Å": {"Ru1–Al(s)": [2.58, 2.61, 2.63, 2.73], "Ru1–Ru(s)": [3.12], "C22–Al(s)": [2.17], "C25–Al(s)": [2.3], "C31–Al(s)": [2.4]}, "own_bonds_Å": {"C2–C6": 1.53, "Ru1–C9": 2.3, "C6–C9": 1.5, "Ru1–C10": 2.21, "C9–C10": 1.45, "Ru1–C12": 2.25, "C10–C12": 1.45, "Ru1–C14": 2.26, "C12–C14": 1.42, "Ru1–C16": 2.28, "C9–C16": 1.42, "C14–C16": 1.45, "C18–C22": 1.54, "C22–C24": 1.49, "C24–C25": 1.43, "C25–C27": 1.44, "C27–C29": 1.39, "C24–C31": 1.44, "C29–C31": 1.44}, "bader_charge_e": -2.65, "bader_charges_e": {"Ru1": -0.81, "C2": 0.03, "C6": 0.07, "C9": -0.06, "C10": -0.23, "C12": -0.1, "C14": -0.1, "C16": -0.11, "C18": 0.01, "C22": -0.52, "C24": -0.09, "C25": -0.35, "C27": -0.08, "C29": -0.1, "C31": -0.34}, "work_function_eV": {"clean": 3.39, "with_it": 3.34}, "d_band_centre_of_the_bonded_atoms_when_clean_eV": -1.23, "largest_move_of_a_slab_atom_Å": 0.21, "wavenumbers_cm-1": "30 47 70 72 79 90 115 124 143 153 160 166 200 205 211 213 219 258 269 296 334 351 377 425 440 543 578 586 609 626 627 699 731 763 764 780 793 822 824 839 854 873 877 888 905 956 974 980 996 1011 1023 1029 1030 1039 1049 1071 1099 1135 1186 1197 1207 1215 1238 1288 1301 1324 1332 1353 1360 1362 1375 1391 1418 1426 1440 1441 1445 1446 1464 2855 2878 2891 2933 2933 2950 2991 2996 3009 3015 3061 3083 3096 3106 3111 3120 3141", "poses_and_their_eV_above_it_on_the_structures_mesh": [["Ru to 4 Al and 1 Ru; C to 1 Al (×3)", 0.0], ["Ru to 4 Al and 1 Ru; C to 1 Al (×4)", 0.04], ["Ru to 4 Al and 1 Ru; C to 1 Al (×4); H to 1 Al", 0.06], ["Ru to 4 Al and 1 Ru; C to 1 Al (×4)", 0.19]], "structure_Å": "Ru1 0.00 0.00 1.79; C2 2.09 -3.58 4.08; H3 1.77 -3.42 5.12; H4 3.08 -4.07 4.10; H5 1.38 -4.27 3.61; C6 2.16 -2.25 3.32; H7 2.91 -1.58 3.77; H8 2.51 -2.45 2.28; C9 0.84 -1.55 3.27; C10 -0.36 -2.02 2.61; H11 -0.46 -3.01 2.15; C12 -1.48 -1.18 3.00; H13 -2.52 -1.35 2.76; C14 -0.96 -0.16 3.83; H15 -1.53 0.65 4.29; C16 0.46 -0.39 3.99; H17 1.14 0.22 4.59; C18 -0.53 3.34 2.89; H19 -1.50 2.83 2.89; H20 -0.28 3.62 3.93; H21 -0.66 4.29 2.34; C22 0.56 2.45 2.28; H23 0.67 1.59 2.97; C24 1.92 3.05 2.30; C25 2.21 4.44 2.41; H26 1.46 5.22 2.58; C27 3.61 4.60 2.72; H28 4.10 5.55 2.92; C29 4.19 3.34 2.72; H30 5.24 3.12 2.92; C31 3.19 2.37 2.38; H32 3.28 1.29 2.55; Ru(s) -0.05 0.18 -1.32; Al(s) 0.00 2.22 0.19; Al(s) -2.06 0.17 0.16; Al(s) -0.03 -1.89 0.04; Al(s) 1.99 0.12 0.11; Al(s) 2.07 4.40 0.11; Al(s) 4.09 2.28 0.16"}, "run_times": ["a search for a fragment's poses with the learned potential PET-MAD (158 atoms): 2,328 s on 16 vCPUs (AMD EPYC).", "relaxations with a learned potential, and not DFT (158 atoms): 40 s on one shared H100.", "rev-vdW-DF2 relaxation of a slab, 5 runs (126 to 158 atoms): 84 to 905 s each on 16 vCPUs (AMD EPYC).", "rev-vdW-DF2 single point on a slab, with a search for lower electronic states, 4 runs (126 to 158 atoms): 59 to 556 s each on 16 vCPUs (AMD EPYC, Intel Xeon).", "r²SCAN+rVV10 single point on a slab, with a search for lower electronic states, 2 runs (126 to 158 atoms): 267 to 273 s each on 16 vCPUs (AMD EPYC).", "optB88-vdW single point on a slab, with a search for lower electronic states, 2 runs (126 to 158 atoms): 100 to 124 s each on 16 vCPUs (AMD EPYC).", "RPBE single point on a slab, with a search for lower electronic states, 2 runs (126 to 158 atoms): 68 to 106 s each on 16 vCPUs (AMD EPYC).", "rev-vdW-DF2 force constants of an adsorbate by finite differences in the DFT code, 6 runs (158 atoms): 903 to 1,365 s each on 16 vCPUs (AMD EPYC)."]}